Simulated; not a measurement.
{"formula": "CsBaTaSe4", "space_group": "P2_1/m", "property": "Bader charges", "method": {"name": "r²SCAN+rVV10, with Bader's analysis of the density", "program": "our DFT code", "known_error": "In our tests on over 100 crystals, our DFT code's and VASP's mean charges of an element differed by 0.01 e in the median, and by about 0.3 e at most, in perchlorates, where our DFT code's match a calculation with all the electrons."}, "notes": ["Sites are numbered by element in the order of the structure's list, and are given only where an element's atoms differ by 0.05 e or more.", "A Bader charge is not an oxidation state: in a salt it's usually smaller, and in an alloy it also counts how the atoms share the space.", "Our own script averages the atoms' charges, and gives any maximum of the density on a bond between two like atoms of a non-metal or metalloid to those atoms.", "The values leave out spin–orbit coupling.", "The remaining notes are on the crystal's structure and ground state.", "The gap in r²SCAN+rVV10 is typically 20 to 30% too narrow, by our tests."], "structure": {"cell": {"a": 7.071, "b": 7.29, "c": 10.097, "beta": 109.79}, "sites": [["Cs", "2e", 0.1826, 0.25, 0.4162], ["Ba", "2e", 0.2811, 0.25, 0.9669], ["Ta", "2e", 0.6818, 0.25, 0.7985], ["Se", "2e", 0.8631, 0.25, 0.0473], ["Se", "2e", 0.9031, 0.25, 0.6654], ["Se", "4f", 0.464, 0.51, 0.747]], "relaxed_in": "r²SCAN+rVV10", "starting_structure": "a calculated one from the Alexandria database"}, "values": {"mean_charges_e": {"Cs": 0.82, "Ba": 1.47, "Ta": 1.79, "Se": -1.02}, "charges_of_unlike_sites_e": {"Se1": -1.07, "Se2": -1.02, "Se3": -1.0}, "mean_basin_volumes_Å3": {"Cs": 39.6, "Ba": 28.0, "Ta": 15.8, "Se": 40.4}}, "ground_state": {"method": "r²SCAN+rVV10", "program": "our DFT code", "energy_above_hull_meV_per_atom": 0, "magnetic_order": "none"}, "run_times": {"this_property": ["Our DFT code, r²SCAN+rVV10 single point with Bader charges (14 atoms, 90 k-points): 39 s on 16 vCPUs (Intel Xeon)."]}}